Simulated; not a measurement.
{"formula": "Ti3CrMn4", "space_group": "P4/mmm", "property": "plasma frequency and Fermi velocity", "method": {"name": "r²SCAN", "program": "The DFT code and BoltzTraP2 26.3.1", "known_error": "In our tests on 28 metals, its plasma frequencies missed the measured ones by 13% in the median and were mostly too high, most of all in the magnets Fe and FeSn, at 1.7 and 2.6 times the measured."}, "notes": ["BoltzTraP2 interpolated the bands from 459 irreducible k-points. The sums over the Fermi surface are at 300 K, without spin–orbit coupling. The plasma frequency is Drude's, unscreened. All electrons are taken to have one mean free path λ, which isn't calculated. Correlations that make electrons heavier are left out.", "These are the figures of the magnetic order that is given, and can change much with that order.", "The remaining notes are on the crystal's structure and ground state.", "r²SCAN puts the magnetic metals Cr, Fe and Co too low in energy beside many of their compounds, so one that has been made can seem unstable, most of all where that element is among its competing phases.", "r²SCAN can give a metal moments that are too large, or that the real one lacks, and can choose the wrong order.", "r²SCAN's large moments on Mn made several metals' volumes over 5% too large in our tests."], "structure": {"cell": {"a": 3.019, "c": 12.107}, "sites": [["Ti", "1a", 0, 0, 0], ["Ti", "2g", 0, 0, 0.2442], ["Cr", "1b", 0, 0, 0.5], ["Mn", "2h", 0.5, 0.5, 0.1249], ["Mn", "2h", 0.5, 0.5, 0.3776]], "relaxed_in": "r²SCAN", "starting_structure": "a calculated one from the Alexandria database"}, "values": {"plasma_frequency_eV": 4.16, "rms_fermi_velocity_1e5_m_per_s": 3.47, "resistivity_times_mean_free_path_1e-16_ohm_m2": 10.6, "lowest_plasma_frequency_eV": 3.41, "highest_plasma_frequency_eV": 4.48, "resistivity_times_mean_free_path_along_best_axis_1e-16_ohm_m2": 8.98, "resistivity_times_mean_free_path_along_worst_axis_1e-16_ohm_m2": 16.8, "spin_polarisation_of_current_percent": -15}, "ground_state": {"method": "r²SCAN", "program": "dft", "energy_above_hull_meV_per_atom": 15, "magnetic_order": "ferrimagnetic"}, "notes_on_the_results": {"notes": ["The plasma frequency is 4.48 eV in the ab plane and 3.41 along c, with a root mean square of 4.16.", "The resistivity times λ is 8.98 × 10⁻¹⁶ Ω m² in the ab plane and 16.8 along c, with a harmonic mean of 10.6.", "The mean plasma frequency is 2.71 eV for the majority spin and 3.16 eV for the minority spin, which add in squares. In these sums the two spins have 0.20 and 0.56 states per eV and atom, with root-mean-square velocities of 4.38 and 3.08 × 10⁵ m/s. With one relaxation time, the current's spin polarisation is 15%, in favour of the minority spin."]}, "run_times": {"this_property": ["r²SCAN single point with band energies, 5 runs (8 atoms, 768 k-points, spin-polarised): from 14 s (bands at 84 k-points) to 21 s (bands at 320 k-points) on 16 vCPUs (AMD EPYC), summing to 91 s.", "BoltzTraP2, band interpolation and Boltzmann transport, 3 runs (8 atoms): from 12 s (18 bands, 84 irreducible k-points) to 15 s (19 bands, 459 irreducible k-points) on 4 vCPUs (AMD EPYC), summing to 42 s.", "Together these used 27 vCPU-minutes."]}}